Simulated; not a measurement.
{"defect": "La in place of Ti", "place": "1.0 Å from the electrode's outer plane at interface 1", "stack": "monoclinic HfO₂(010) between TiN(001) electrodes", "series": ["The electrode's outermost Ti site at interface 1, in a stack of monoclinic HfO₂(010) between TiN(001) electrodes, by what takes it", "La in place of Ti, in a stack of monoclinic HfO₂(010) between TiN(001) electrodes, by its depth"], "model": "The clean cell has 288 atoms and an area of 107 Å², with sides of 10.6 and 10.7 Å. It repeats the electrode and the oxide with no vacuum, so it's a shorted capacitor with two interfaces, whose outer planes of metal are 21.5 Å apart. The electrode is 5 atomic planes of rock-salt TiN(001). It's strained by +2.5% and −3.0% in the plane, to fit the oxide, which has r²SCAN's lattice. The oxide has its exact formula, with no further oxygen for the electrode. From interface 1 to 2, its planes of 8 cations have 12, 12, 16, 16, 16, 16, 13 and 11 O atoms before, between and after them. The electrode has drawn O outwards, so that the oxide's outer layers are rebuilt and have O vacancies of their own. The learned potential PET-MAD annealed its faces from 2200 K, with springs that kept the electrode whole and the layers from mixing. r²SCAN took the lowest of 3 such stacks, tried 14 local disturbances on it (none of the last round lowered it by over 0.06 eV), and relaxed its atoms and period. It is one model, and a real interface has many structures. ", "method": "Plane-wave PAW DFT, with waves that fade out about a cutoff of 510 eV and end at 561, a shifted 2×2×1 k-mesh and 0.2 eV of Gaussian smearing, extrapolated to none. The meta-GGA r²SCAN relaxed all the atoms. The screened hybrid HSE06, the meta-GGA LAK and the GGA PBEsol are single points on its structures. Each functional's last run had a search for lower electronic states, and a free spin unless a note says otherwise. A hybrid gives the oxide the widest gap of these, and is the least suited to the metal. The learned potential PET-MAD relaxed 12 starts at this site. r²SCAN relaxed 3 of the resulting forms. Before r²SCAN's lowest form was chosen, another learned potential relaxed 64 distortions of the best so far, which gave no new form to try. The lattice is the clean stack's. Every formation energy includes r²SCAN's step to a 4×4×1 mesh, which is −0.05 eV. The oxide's band edges are its bulk's in the same functional, lined up by the potential at its inner atoms. The cell is neutral, so any charge on the defect comes from the electrodes, whose Fermi level sets it. Every value is for this cell's 9.4 × 10¹³ defects per cm², with no correction to a lone defect. Inside the oxide that density favours smaller charges, lowers a positive defect's levels and raises a negative one's. No value has vibrations or temperature.", "known_errors": "Against 10 measured barriers for electrons, in stacks with stoichiometric interfaces, HSE06 was 1.34 eV off on average (42% of their size), mostly too low. That failed our check, as it did no better between like cases than predicting no change. Against 8 measured barriers for electrons, in stacks with oxidised interfaces, HSE06 was 0.80 eV off on average (25% of their size), mostly too low. That failed our check, as it did no better between like cases than predicting no change. A defect's shift of the barrier had the measured sign in 9 of 9 cases in HSE06, as a median over sites, though 7 of those medians were under 0.1 eV. No formation energy or size of a shift was checked. Where this model's barriers differ from a real gate's, a defect inside the oxide can take another charge there, and its energy differs by about its charge times that. In r²SCAN, doubling the cell's area (at one k-point) lowered the formation energies of charged defects inside the oxide by 0.07 to 0.21 eV in HfO₂ (four cases, averaging 3.5% of their mean size) and by 0.4 to 0.5 eV in SiO₂ (three, 23%). It moved two in amorphous Al₂O₃ by −0.1 and +0.7 eV, the second of which had rebuilt the small cell's glass, and two at an interface by up to 0.06 eV. A harder search, from other random starts, agreed within 0.02 eV in 22 of 23 sampled cases, and lowered one O vacancy in a glass by 1.4 eV (23%). Both used only PET-MAD. Further starts from another learned potential lowered 5 of 50 cases by over 0.1 eV, by a median of 0.4 eV (19%) and up to 4.8, and the method says whether this case had those. No search annealed, so a lower form can still be missed, above all in a glass.", "notes": ["In r²SCAN the bonding also changed over 5 Å from the defect (Hf134–O137), which is particular to this model, and the bands' shifts include that dipole. Atoms there moved by up to 1.2 Å, so in another cell the energy could differ by half an eV or more.", "The clean oxide has filled states of its own in its gap, 0.6 eV under the Fermi level in r²SCAN."], "conventions": "A formation energy exchanges atoms with double hcp La and hcp Ti. A solid element has its r²SCAN structure and no spin, and a hybrid's energy for a metal is a doubtful zero. Edges and peaks count from the Fermi level, and the near atoms' places from the defect, with z rising through the oxide from interface 1 to 2. The barrier runs from the Fermi level to the oxide's conduction edge. The bands' shift fades towards a far electrode because the two are shorted. The barrier's shift follows that of the bands back to the nearer interface, and a positive one raises the electrode's effective work function.", "the_site_in_the_clean_stack_in_r²SCAN": [{"atom": "Ti113", "bonds_angstrom": ["O 2.05", "N 2.07", "N 2.08", "N 2.14", "N 2.15", "N 2.23"], "bader_charge": 1.97}], "formation_energy_eV": {"HSE06": 0.81, "LAK": 0.89, "r²SCAN": 0.74, "PBEsol": 0.74}, "shift_of_that_barrier_eV": {"HSE06": -0.14, "LAK": -0.13, "r²SCAN": -0.12, "PBEsol": -0.1}, "agreement_of_the_functionals": {"formation_energy": "the same sign in all, with a spread of 0.15 eV, or 19% of its mean size", "shift_of_the_barrier": "the same sign in all, with a spread of 0.04 eV, or 33% of its mean size"}, "relaxed_structure": {"r²SCAN": {"bonds_angstrom": {"La289": {"O123": 2.29, "N109": 2.36, "N108": 2.36, "N102": 2.52, "N101": 2.52, "O128": 3.03, "O125": 3.14, "O126": 3.14, "N81": 3.17}}, "new_bonds_between_host_atoms_angstrom": {"O123–Hf155": 2.09, "Hf134–O137": 2.42}, "broken_bonds_angstrom": {"N101–Hf129": 3.13, "O125–Hf129": 2.9}, "largest_move_of_a_host_atom_angstrom": {"within 5 Å": 1.07, "beyond": 1.18}, "near_atoms_angstrom": {"La289": [0.0, 0.0, 0.0], "O123": [-0.37, 0.35, 2.24], "N109": [-0.38, -2.06, -1.08], "N108": [2.07, -0.29, -1.1], "N102": [-2.21, 0.57, -1.05], "N101": [0.21, 2.32, -0.95], "O128": [-2.39, -1.55, 1.03], "Ti112": [2.27, 1.84, -1.08], "Ti120": [1.75, -2.33, -1.12], "Ti114": [-2.53, -1.48, -1.1], "O125": [2.25, 1.88, 1.12], "O126": [-1.99, 2.22], "N81": [-0.09, 0.17, -3.16], "O139": [1.91, -2.33, 1.05], "Hf129": [-0.37, 2.63, 2.11], "Ti105": [-1.85, 2.63, -1.09], "Hf136": [-2.81, 0.1, 2.1]}}}, "electrons": {"HSE06": {"oxide_edges_nearest_the_defect_in_the_clean_stack_eV": {"valence": -4.67}, "bader_charges": {"La289": 1.99, "O123": -1.38, "N109": -1.73, "N108": -1.73, "N102": -1.73, "N101": -1.77, "O128": -1.37}, "their_changes_from_the_clean_stack": {"O123": -0.03, "N109": 0.02, "N108": 0.01, "N102": 0.05, "N101": 0.05, "O128": -0.04}, "spin_on_the_near_atoms_muB": 0.0, "shift_of_the_oxide's_bands_eV_by_distance_from_that_interface": {"5 Å": -0.12, "8 Å": -0.1, "11 Å": -0.04, "14 Å": -0.03, "17 Å": 0.0}}, "LAK": {"oxide_edges_nearest_the_defect_in_the_clean_stack_eV": {"valence": -3.98}, "bader_charges": {"La289": 1.98, "O123": -1.38, "N109": -1.74, "N108": -1.74, "N102": -1.74, "N101": -1.78, "O128": -1.37}, "their_changes_from_the_clean_stack": {"O123": -0.03, "N109": 0.04, "N108": 0.02, "N102": 0.06, "N101": 0.06, "O128": -0.04}, "spin_on_the_near_atoms_muB": 0.0, "shift_of_the_oxide's_bands_eV_by_distance_from_that_interface": {"5 Å": -0.11, "8 Å": -0.09, "11 Å": -0.04, "14 Å": -0.02, "17 Å": 0.0}}, "r²SCAN": {"oxide_edges_nearest_the_defect_in_the_clean_stack_eV": {"valence": -3.81}, "bader_charges": {"La289": 1.95, "O123": -1.35, "N109": -1.69, "N108": -1.68, "N102": -1.69, "N101": -1.73, "O128": -1.35}, "their_changes_from_the_clean_stack": {"O123": -0.03, "N109": 0.03, "N108": 0.02, "N102": 0.06, "N101": 0.05, "O128": -0.04}, "spin_on_the_near_atoms_muB": 0.0, "shift_of_the_oxide's_bands_eV_by_distance_from_that_interface": {"5 Å": -0.11, "8 Å": -0.09, "11 Å": -0.04, "14 Å": -0.02, "17 Å": 0.0}}, "PBEsol": {"oxide_edges_nearest_the_defect_in_the_clean_stack_eV": {"valence": -3.33}, "bader_charges": {"La289": 1.86, "O123": -1.3, "N109": -1.59, "N108": -1.59, "N102": -1.59, "N101": -1.63, "O128": -1.29}, "their_changes_from_the_clean_stack": {"O123": -0.04, "N109": 0.02, "N108": 0.01, "N102": 0.05, "N101": 0.05, "O128": -0.04}, "spin_on_the_near_atoms_muB": 0.0, "shift_of_the_oxide's_bands_eV_by_distance_from_that_interface": {"5 Å": -0.09, "8 Å": -0.08, "11 Å": -0.03, "14 Å": -0.02, "17 Å": 0.0}}}, "run_times": ["search of the defect's forms with the learned potential PET-MAD (288 atoms): 355 s on 16 vCPUs (AMD EPYC).", "relaxation with r²SCAN, 5 runs (288 atoms): 193 to 1,724 s each on 16 vCPUs (AMD EPYC, AMD EPYC 9755, Intel Xeon 6975P-C, Intel Xeon Platinum 8488C).", "single point with r²SCAN, 4 runs (288 atoms): 371 to 2,701 s each on 32 vCPUs (AMD EPYC, AMD EPYC 9755, Intel Xeon).", "relaxations with a learned potential, and not DFT (288 atoms): 14 s on one shared H100.", "single point with HSE06 (288 atoms): 215 s on one H200.", "run in the DFT code that needed a larger machine (288 atoms): 1,346 s on 60 vCPUs (AMD EPYC).", "single point with HSE06 (288 atoms): 311 s on one H100.", "single point with LAK, 2 runs (288 atoms): 1,003 to 1,460 s each on 32 vCPUs (Intel Xeon).", "single point with PBEsol, 2 runs (288 atoms): 452 to 1,393 s each on 32 vCPUs (AMD EPYC, AMD EPYC 9755)."]}